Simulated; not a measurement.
{"material": "Al0.83Sc0.17N with Ga on 8.33% of the cation sites, stress-free", "series": ["Wurtzites with 4 Ga on cation sites, in a cell of 48 formula units, stress-free: the host changes", "Al0.83Sc0.17N with 4 X on cation sites, in a cell of 48 formula units, stress-free: the element X changes", "Al0.83Sc0.17N with n Ga on cation sites, in a cell of 48 formula units, stress-free: the number n changes"], "method": "Plane-wave PAW DFT in our DFT code, with static nuclei, in a neutral periodic cell of 48 formula units, Al36Sc8Ga4N48. Structures were searched with the learned potential PET-MAD, which also proposed the steps, and relaxed on r²SCAN+rVV10's forces at the k-point (¼, ¼, ¼). Values in r²SCAN, PBEsol and LDA are each relaxed again in that functional, on its own lattice, and HSE06's are single points on the r²SCAN+rVV10 structures. Energies, gaps and charges are taken on four k-points that include Γ, after a search for lower electronic states, which also tries spin in the main method, and in the others if the gap is narrow. A gap is between the last filled and the first empty level there, a defect's included. The smooth cutoff is centred at 570 eV, or 510 eV in HSE06. The cell's size and c/a are free, and it keeps its hexagonal or cubic shape. The cations are in one fixed quasi-random arrangement. Coordinations are Hoppe's effective ones, with their weighted bond lengths. The layered structure is the wurtzite's own cell, relaxed with each column's mean buckling held at zero, so it needn't be a minimum. Rock salt and zinc blende have a quasi-random arrangement of their own. Two cells' levels are lined up by the mean electrostatic potential at their N atoms. There is no vibrational, surface or interface energy.", "known_errors": ["The checks against measurements give mean differences, for r²SCAN+rVV10 unless another method is named. Our marks were set beforehand. A value's is in brackets, and changes between compositions or stresses have to be within 50% of their size, with 80% going the right way.", "The lattice constant a, against AlScN and GaScN films: 0.8% off on 13 values (mark 1%); the changes are 31% off; 9 of 9 go the right way. This met our marks.", "The ratio c/a, against AlScN, AlBN, GaScN and ZnMgO films: 0.9% off on 20 values (mark 1.5%); the changes are 33% off; 12 of 12 go the right way. This met our marks.", "The HSE06 gap, against AlScN, AlBN, AlYN and ZnMgO films: 12% off on 13 values (mark 10%); the changes are 39% off; 7 of 8 go the right way. This missed our marks.", "The dopant's share past which rock salt is lower than wurtzite, against where it first appears in films: 33% off on 4 values (mark 25%). This missed our marks. It's 49% against 35 to 40% in AlScN, 37% against 58% in ZnMgO, and 19% against 30% in AlCrN.", "Other dopants weren't checked, nor the effects of vacancies or strain.", "VASP's r²SCAN+rVV10 differs by 1% on 7 energies (of 339 meV per formula unit on average).", "In undoped crystals, on 33 energies (of 350 meV per formula unit on average), the differences from the RPA are 3% for r²SCAN+rVV10, 5% for r²SCAN, 9% for PBEsol, 6% for LDA and 4% for HSE06.", "A doped cell's stress-free phases are searched twice, the second time harder. So a lower form may remain.", "Another quasi-random arrangement of the dopants changed 36 energies between phases by 5% on average, and 27 meV per formula unit at most."], "energy_over_the_wurtzite_phase_meV_per_formula_unit": {"layered hexagonal (held flat)": {"r²SCAN+rVV10": 171.7, "r²SCAN": 182.5, "PBEsol": 135.2, "LDA": 129.7, "HSE06": 170.5, "methods_agree_on_the_sign": "yes"}, "rock salt": {"r²SCAN+rVV10": 255.7, "r²SCAN": 300.7, "PBEsol": 172.3, "LDA": 155.9, "HSE06": 259.6, "methods_agree_on_the_sign": "yes"}, "zinc blende": {"r²SCAN+rVV10": 69.2, "r²SCAN": 69.0, "PBEsol": 63.8, "LDA": 65.2, "HSE06": 73.6, "methods_agree_on_the_sign": "yes"}}, "lowest_of_these": {"r²SCAN+rVV10": "wurtzite", "r²SCAN": "wurtzite", "PBEsol": "wurtzite", "LDA": "wurtzite", "HSE06": "wurtzite"}, "changes": {"from": "AlN with Sc on 16.7% of the cation sites, stress-free", "the layered hexagonal (held flat) phase's energy over the wurtzite phase's, in meV per formula unit": {"r²SCAN+rVV10": 29.0, "r²SCAN": 29.2, "PBEsol": 29.9, "LDA": 31.7, "HSE06": 29.9, "methods_agree_on_the_sign": "yes"}, "the rock salt phase's energy over the wurtzite phase's, in meV per formula unit": {"r²SCAN+rVV10": 49.3, "r²SCAN": 50.6, "PBEsol": 53.9, "LDA": 56.3, "HSE06": 55.3, "methods_agree_on_the_sign": "yes"}, "the zinc blende phase's energy over the wurtzite phase's, in meV per formula unit": {"r²SCAN+rVV10": -6.9, "r²SCAN": -6.8, "PBEsol": -6.9, "LDA": -7.4, "HSE06": -6.7, "methods_agree_on_the_sign": "yes"}, "the wurtzite phase's gap, in eV": {"r²SCAN+rVV10": 0.0, "r²SCAN": 0.0, "PBEsol": -0.05, "LDA": 0.02, "HSE06": -0.06, "methods_agree_on_the_sign": "too close to tell"}, "the wurtzite phase's last filled and first empty levels, in eV": {"HSE06": [0.1, 0.03]}}, "phases": {"wurtzite": {"search": "PET-MAD relaxed 51 starts, of which 51 kept this phase, and r²SCAN+rVV10 refined 2.", "r²SCAN+rVV10": {"a_A": 3.184, "c_A": 5.023, "c_over_a": 1.577, "mean_u": 0.386, "least_and_most_buckling_of_a_column_A": [0.36, 0.64], "volume_per_cation_site_A3": 22.05, "by_element": {"Al": {"coordination": 4.0, "bond_A": 1.898, "bader_charge_e": 2.5}, "Ga": {"coordination": 4.0, "bond_A": 1.951, "bader_charge_e": 1.64}, "Sc": {"coordination": 4.0, "bond_A": 2.064, "bader_charge_e": 1.89}, "N": {"coordination": 3.9, "bond_A": 1.92, "bader_charge_e": -2.32}}}, "r²SCAN": {"a_A": 3.188, "c_A": 5.032}, "PBEsol": {"a_A": 3.191, "c_A": 5.024}, "LDA": {"a_A": 3.166, "c_A": 4.98}, "gap_eV": {"r²SCAN+rVV10": 4.26, "r²SCAN": 4.28, "PBEsol": 3.69, "LDA": 3.75, "HSE06": 5.1}}, "layered hexagonal (held flat)": {"r²SCAN+rVV10": {"a_A": 3.362, "c_A": 4.246, "c_over_a": 1.263, "mean_u": 0.5, "least_and_most_buckling_of_a_column_A": [0.0, 0.0], "volume_per_cation_site_A3": 20.78, "by_element": {"Al": {"coordination": 4.6, "bond_A": 1.961, "bader_charge_e": 2.52}, "Ga": {"coordination": 4.6, "bond_A": 1.999, "bader_charge_e": 1.71}, "Sc": {"coordination": 4.9, "bond_A": 2.096, "bader_charge_e": 1.88}, "N": {"coordination": 4.6, "bond_A": 1.982, "bader_charge_e": -2.35}}}, "r²SCAN": {"a_A": 3.366, "c_A": 4.254}, "PBEsol": {"a_A": 3.371, "c_A": 4.242}, "LDA": {"a_A": 3.345, "c_A": 4.202}, "gap_eV": {"r²SCAN+rVV10": 2.62, "r²SCAN": 2.63, "PBEsol": 2.21, "LDA": 2.17, "HSE06": 3.52}, "last_filled_and_first_empty_levels'_shifts_from_the_wurtzite_phase_eV": {"HSE06": [1.27, -0.3]}}, "rock salt": {"search": "PET-MAD relaxed 51 starts, of which 51 kept this phase, and r²SCAN+rVV10 refined 2.", "r²SCAN+rVV10": {"a_A": 4.141, "volume_per_cation_site_A3": 17.75, "by_element": {"Al": {"coordination": 5.9, "bond_A": 2.047, "bader_charge_e": 2.53}, "Sc": {"coordination": 5.9, "bond_A": 2.144, "bader_charge_e": 1.9}, "Ga": {"coordination": 5.9, "bond_A": 2.086, "bader_charge_e": 1.76}, "N": {"coordination": 5.9, "bond_A": 2.063, "bader_charge_e": -2.36}}}, "r²SCAN": {"a_A": 4.147}, "PBEsol": {"a_A": 4.146}, "LDA": {"a_A": 4.111}, "gap_eV": {"r²SCAN+rVV10": 2.7, "r²SCAN": 2.71, "PBEsol": 2.2, "LDA": 2.15, "HSE06": 3.55}, "last_filled_and_first_empty_levels'_shifts_from_the_wurtzite_phase_eV": {"HSE06": [0.99, -0.56]}}, "zinc blende": {"search": "PET-MAD relaxed 51 starts, of which 51 kept this phase, and r²SCAN+rVV10 refined 2.", "r²SCAN+rVV10": {"a_A": 4.458, "volume_per_cation_site_A3": 22.15, "by_element": {"Al": {"coordination": 4.0, "bond_A": 1.901, "bader_charge_e": 2.49}, "Sc": {"coordination": 4.0, "bond_A": 2.061, "bader_charge_e": 1.87}, "Ga": {"coordination": 4.0, "bond_A": 1.956, "bader_charge_e": 1.61}, "N": {"coordination": 3.9, "bond_A": 1.923, "bader_charge_e": -2.31}}}, "r²SCAN": {"a_A": 4.464}, "PBEsol": {"a_A": 4.465}, "LDA": {"a_A": 4.428}, "gap_eV": {"r²SCAN+rVV10": 3.57, "r²SCAN": 3.61, "PBEsol": 3.04, "LDA": 3.06, "HSE06": 4.32}, "last_filled_and_first_empty_levels'_shifts_from_the_wurtzite_phase_eV": {"HSE06": [-0.17, -0.95]}}}, "r²SCAN+rVV10_structure_of_the_wurtzite_phase": {"cell_A": [[9.553, 0.0, 0.0], [0.0, 11.031, 0.0], [0.0, 0.0, 10.045]], "fractional_positions": {"Al": "0.0023 0.0006 0.0006; 0.1646 0.2473 0.0007; 0.9991 0.1631 0.2505; 0.1625 0.4096 0.2497; 0.9954 0.0002 0.5009; 0.1606 0.2491 0.4995; 0.9987 0.1650 0.7502; 0.0059 0.5028 0.9991; 0.1615 0.7536 0.0003; 0.1603 0.9218 0.2489; 0.9963 0.4989 0.5037; 0.1590 0.7550 0.5025; 0.9976 0.6689 0.7502; 0.1615 0.9206 0.7529; 0.3296 0.9997 0.0023; 0.4990 0.2495 0.0035; 0.3309 0.1702 0.2479; 0.5024 0.4058 0.2533; 0.5038 0.2452 0.4983; 0.3317 0.1615 0.7524; 0.3308 0.4940 0.0109; 0.4980 0.7529 0.9988; 0.5029 0.9231 0.2520; 0.5067 0.7538 0.5044; 0.4995 0.9190 0.7498; 0.8348 0.2486 0.9989; 0.6683 0.1624 0.2533; 0.6723 0.9988 0.5027; 0.8338 0.2489 0.5020; 0.6680 0.1651 0.7477; 0.8409 0.7512 0.9975; 0.8370 0.9201 0.2526; 0.6735 0.5006 0.5045; 0.8343 0.7506 0.5048; 0.6730 0.6723 0.7512; 0.8387 0.9161 0.7486", "Ga": "0.1631 0.4112 0.7531; 0.0020 0.6710 0.2528; 0.8372 0.4167 0.7533; 0.6642 0.5002 0.9990", "Sc": "0.3314 0.0010 0.4922; 0.5024 0.4101 0.7459; 0.3301 0.6714 0.2395; 0.3303 0.4971 0.4846; 0.3306 0.6699 0.7487; 0.6683 0.0002 0.9930; 0.8369 0.4135 0.2446; 0.6684 0.6716 0.2461", "N": "0.9988 0.0029 0.1900; 0.1620 0.2463 0.1898; 0.9971 0.1641 0.4413; 0.1462 0.4087 0.4369; 0.9990 0.0027 0.6905; 0.1652 0.2425 0.6907; 0.9997 0.1657 0.9399; 0.1670 0.4132 0.9483; 0.0152 0.5063 0.1854; 0.1563 0.7641 0.1859; 0.9982 0.6648 0.4480; 0.1498 0.9141 0.4364; 0.0019 0.5040 0.6928; 0.1516 0.7601 0.6911; 0.0022 0.6655 0.9390; 0.1658 0.9187 0.9430; 0.3316 0.0030 0.1982; 0.5023 0.2427 0.1931; 0.3310 0.1823 0.4357; 0.5184 0.4086 0.4447; 0.3299 0.9972 0.6991; 0.4986 0.2308 0.6856; 0.3325 0.1661 0.9444; 0.4925 0.4141 0.9520; 0.3335 0.4824 0.2048; 0.5004 0.7677 0.1838; 0.3327 0.6840 0.4523; 0.5150 0.9142 0.4406; 0.3249 0.4947 0.6883; 0.5134 0.7574 0.6926; 0.3303 0.6625 0.9640; 0.4858 0.9131 0.9374; 0.6695 0.0000 0.1998; 0.8331 0.2349 0.1873; 0.6702 0.1634 0.4438; 0.8341 0.4150 0.4522; 0.6705 0.9989 0.6976; 0.8339 0.2468 0.6917; 0.6658 0.1810 0.9353; 0.8402 0.4163 0.9512; 0.6541 0.4942 0.1910; 0.8441 0.7609 0.1850; 0.6692 0.6662 0.4529; 0.8343 0.9150 0.4441; 0.6767 0.5096 0.6935; 0.8361 0.7524 0.6934; 0.6683 0.6730 0.9439; 0.8486 0.9119 0.9358"}}, "run_times": ["one phase's search with PET-MAD, and its r²SCAN+rVV10 relaxations in our DFT code, 6 runs (96 atoms): 106 to 172 s each on 8 vCPUs (AMD EPYC, Intel Xeon).", "one route's r²SCAN+rVV10 relaxations and elastic bands in our DFT code, with starts and steps from PET-MAD (96 atoms): 668 s on 8 vCPUs (AMD EPYC).", "r²SCAN+rVV10 single points in our DFT code, with a search for lower electronic states and Bader charges (96 atoms): 419 s on 16 vCPUs (AMD EPYC).", "the phases, bands and saddle relaxed again in r²SCAN, in our DFT code, with steps from PET-MAD (96 atoms): 442 s on 8 vCPUs (AMD EPYC).", "r²SCAN single points in our DFT code, with a search for lower electronic states (96 atoms): 166 s on 16 vCPUs (AMD EPYC).", "the phases, bands and saddle relaxed again in PBEsol, in our DFT code, with steps from PET-MAD (96 atoms): 516 s on 8 vCPUs (AMD EPYC).", "PBEsol single points in our DFT code, with a search for lower electronic states (96 atoms): 39 s on 16 vCPUs (AMD EPYC).", "the phases, bands and saddle relaxed again in LDA, in our DFT code, with steps from PET-MAD (96 atoms): 333 s on 8 vCPUs (AMD EPYC).", "LDA single points in our DFT code, with a search for lower electronic states (96 atoms): 56 s on 16 vCPUs (AMD EPYC).", "HSE06 single points in our DFT code, with a search for lower electronic states (96 atoms): 35 s on one H200."]}